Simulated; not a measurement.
{"formula": "SrAg2ScF8", "space_group": "P-1", "property": "band gap", "method": {"name": "HSE06, without phonons or spin–orbit coupling", "program": "dft", "known_error": "We have no test on such magnets, and in our tests on 44 magnetic insulators of 3d metals HSE06 missed the measured gap by 0.7 eV on average."}, "notes": ["Whether the gap is direct is judged in the zone of the magnetic cell, which is twice as large as the crystal's primitive cell and folds its bands.", "The remaining notes are on the crystal's structure and ground state.", "r²SCAN can choose the wrong magnetic order, or give one to a crystal that really has none."], "caution": "The crystal's structure or ground state is in some doubt; see the notes after the results.", "values": {"band_gap_eV": 0.64, "gap_type": "indirect", "least_direct_gap_eV": 0.7, "sizes_of_the_largest_moments_within_atomic_spheres_μB": {"Ag": 0.34, "F": 0.11}}, "structure": {"cell": {"a": 4.282, "b": 5.443, "c": 7.325, "alpha": 91.36, "beta": 89.89, "gamma": 95.05}, "sites": [["Ag", "2i", 0.4892, 0.4977, 0.744], ["Sr", "1a", 0, 0, 0], ["Sc", "1b", 0, 0, 0.5], ["F", "2i", 0.0722, 0.7738, 0.2818], ["F", "2i", 0.0707, 0.7727, 0.7096], ["F", "2i", 0.4171, 0.2258, 0.5052], ["F", "2i", 0.4967, 0.2609, 0.0057]], "relaxed_in": "r²SCAN", "starting_structure": "a calculated one from the Alexandria database"}, "ground_state": {"method": "r²SCAN", "program": "dft", "energy_above_hull_meV_per_atom": 63, "band_gap_eV": 0.24, "magnetic_order": "antiferromagnetic", "kind_of_order_is_decided_in_this_method": false}, "notes_on_the_results": {"notes": ["The remaining notes are on the crystal's structure and ground state.", "The magnetic order is undecided, since the lowest states are too close to rank with confidence.", "The gap depends on the order: in r²SCAN and on the same k-points, another state, with a net moment of 1.0 μB per formula unit, has a gap that is 0.11 eV narrower."]}, "run_times": {"this_property": ["HSE06 single point with band energies (24 atoms, 24 k-points, bands at 5 k-points, spin-polarised): 96 s on 16 vCPUs (AMD EPYC).", "PBEsol+U single point (24 atoms, 8 k-points, spin-polarised): 17 s on 4 vCPUs (AMD EPYC).", "PBEsol+U search for the lowest filling of the orbitals (24 atoms, 8 k-points, spin-polarised, light settings): 18 s on 4 vCPUs (AMD EPYC).", "PBEsol+U single point (24 atoms, 8 k-points, spin-polarised): 17 s on 4 vCPUs (AMD EPYC).", "HSE06 single point with band energies, 2 runs (24 atoms, 24 k-points, spin-polarised): 1.8 min (bands at 7 k-points) and 1.9 min (bands at 5 k-points) on 16 vCPUs (AMD EPYC).", "Together these used 88 vCPU-minutes."]}}